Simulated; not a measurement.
{"formula": "Ga3AlP4", "space_group": "P-43m", "property": "electronic permittivity and Born charges", "method": {"name": "HSE06 perturbation theory, with the ions held, on the structure from r²SCAN", "program": "dft", "known_error": "In our tests of HSE06 on 19 crystals without moments, the electronic permittivity was typically 2% from the measured one, and at worst 35% too low."}, "notes": ["The indices and the reflectance, at normal incidence, hold well below the gap and above the vibrations, and the polarisability is by Clausius and Mossotti's relation.", "Tensors have x along a and y in the plane of a and b, and a Born tensor is that of the atom at its site's listed position, with a row for each direction of the field.", "The structure's stability wasn't tested in HSE06.", "The remaining notes are on the crystal's structure and ground state.", "The gap in r²SCAN is typically 20 to 30% too narrow, by our tests."], "values": {"electronic_permittivity": 8.47, "refractive_index": 2.91, "principal_refractive_indices": [2.911, 2.911, 2.911], "birefringence": 0.0, "reflectance_below_the_gap": 0.239, "electronic_polarisability_Å3_per_formula_unit": 27.7, "electronic_permittivity_tensor": [[8.47, 0, 0], [0, 8.47, 0], [0, 0, 8.47]], "born_charges_e": [{"site": "Ga", "mean": 2.23, "tensor": [[2.31, 0, 0], [0, 2.19, 0], [0, 0, 2.19]]}, {"site": "Al", "mean": 2.17}, {"site": "P", "mean": -2.22, "tensor": [[-2.22, 0.01, 0.01], [0.01, -2.22, 0.01], [0.01, 0.01, -2.22]]}]}, "structure": {"cell": {"a": 5.46}, "sites": [["Ga", "3c", 0, 0.5, 0.5], ["Al", "1a", 0, 0, 0], ["P", "4e", 0.25, 0.25, 0.25]], "relaxed_in": "r²SCAN", "starting_structure": "an ordered model of a disordered alloy, made by putting other elements into a structure from the Materials Project or the Crystallography Open Database and relaxing it with the learned potential PET-OMat"}, "ground_state": {"method": "r²SCAN", "program": "dft", "energy_above_hull_meV_per_atom": 3, "magnetic_order": "none"}, "run_times": {"this_property": ["HSE06 single point (8 atoms, 32 k-points): 8 s on 16 vCPUs (AMD EPYC).", "HSE06 DFPT permittivity and Born charges with their ground state (8 atoms, 32 k-points, 144-point k-mesh for the field's response in a reduced basis, 3×3×3 k-mesh for the exact exchange in that response): 5.3 min on 16 vCPUs (AMD EPYC).", "Together these used 86 vCPU-minutes."]}}